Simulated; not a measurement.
{"formula": "CaGeO3", "space_group": "Pnma", "property": "point defect", "of": {"defect": "Sb on Ge's site"}, "method": {"name": "DD-RSH-CAM supercell at one k-point, with the atoms held where r²SCAN left them after a search in PBEsol, and corrected for its size", "program": "VASP 6.6.1, with our DFT code for the band gap and the permittivities, and pydefect 0.10.1 for the correction", "known_error": "Seventeen donors' levels were 0.19 eV from measured ones on average, but the six deeper than 0.1 eV were 0.4 off and the worst 1.7."}, "notes": ["Charges from +1 to −1 were calculated, in a supercell of 80 atoms whose images lie 10.5 Å apart. There, at one mean-value k-point, away from Γ, VASP relaxed nine defect structures with PBEsol, and then, with r²SCAN, the best at each charge that the defect held. A relaxation stops, often at its first step in the second functional, once it is predicted to gain under 4 meV more in the first or 8 meV in the second, and that gain is counted. One that runs out of steps may have up to 50 meV left. The size correction (after Kumagai and Oba) uses a static permittivity of 17.1 to 19.0 by axis.", "Only the nearest neighbours are listed, so longer bonds may be left out.", "The remaining notes are on the crystal's structure and ground state.", "A real form can lie above another if it is made at high pressure or temperature. DFT can also misrank two forms, as r²SCAN puts rutile above anatase, and hcp Co above bcc.", "The gap in r²SCAN is typically 20 to 30% too narrow, by our tests."], "caution": "Some of these results are doubtful; see the notes after them.", "structure": {"cell": {"a": 5.285, "b": 7.449, "c": 5.261}, "sites": [["Ca", "4c", 0.035, 0.25, 0.493], ["Ge", "4a", 0, 0, 0], ["O", "4c", 0.4882, 0.25, 0.5676], ["O", "8d", 0.2145, 0.5351, 0.7136]], "relaxed_in": "r²SCAN", "starting_structure": "a calculated one from the Materials Project"}, "values": {"host_band_gap_eV": 5.18, "stable_charges": [1, 0], "transition_levels": [{"charges": "+1/0", "above_valence_band_eV": 5.15, "below_conduction_band_eV": 0.02, "kind": "shallow donor"}]}, "ground_state": {"method": "r²SCAN", "program": "our DFT code", "energy_above_hull_meV_per_atom": 65, "magnetic_order": "none"}, "notes_on_the_results": {"notes": ["VASP then ran DD-RSH-CAM on two of the defect's structures and on the perfect cell, with the atoms held. Those are the states that were stable in r²SCAN or might become so, and the hybrid hasn't tested any other charge. The valence-band top is the perfect cell's highest level, moved by r²SCAN's step from its k-point to the true top, and the gap of 5.2 eV is DD-RSH-CAM's by our DFT code. DD-RSH-CAM's share of exact exchange falls from 100% at short range to 24% at long range, which is the inverse of the crystal's electronic permittivity, and is half way between at 0.3 Å.", "As the Fermi level rises through the gap, the defect's charge goes from +1 to 0. (+1/0) is shallow: no deeper state of its electron was found, and a hydrogen-like model with a calculated band mass of 0.51 free-electron masses binds it by roughly 0.021 eV. No negative state was found to be stable in the gap.", "Counting from the valence-band top, the study from r²SCAN's energies, in HSE06's gap of 3.9 eV, has (+1/0) shallow, about 0.021 eV from the conduction-band bottom by a hydrogen-like model.", "At a charge of +1, it has 6 O at 1.95 Å, where Ge had 6 O at 1.90 Å.", "In DD-RSH-CAM some of the charge is in a band at a charge of 0, so that state is left out.", "At a charge of −1 the extra electrons spread widely from each of the search's usual starting structures that settled in PBEsol, whose conduction band lies too low. So three distorted starting structures were relaxed again at a k-point where that band lies 0.58 eV higher. The lowest structure that kept those electrons localised was relaxed in r²SCAN at the usual k-point, but gave no such state there. A DX centre isn't ruled out.", "These further numbers aren't settled. A state at a charge of 0 isn't counted, since some of the charge is in a band. If it is counted, then by DD-RSH-CAM's own states, at +1 and 0, (+1/0) lies 0.16 eV inside the conduction band. The energy of so spread an electron depends on the cell. At its one k-point, the perfect crystal's lowest empty level lies 0.75 eV above the conduction-band bottom, and the electron gains up to 0.46 eV by exchange with itself.", "A shallow level's depth isn't the hybrid's own, since the model takes its mass and permittivity from the study in r²SCAN. In our tests on nine oxides of Zn, Cd or main-group metals, DD-RSH-CAM's gap was always wider than the measured one, by 0.7 eV on average. So this gap may be too wide, and levels may lie nearer one edge or both than is given.", "The remaining notes are on the crystal's structure and ground state.", "The crystal lies 65 meV per atom above another structure of this formula, one from the Materials Project in space group I4_1/a."]}, "run_times": {"this_property": ["Our DFT code, r²SCAN DFPT permittivity and Born charges with their ground state (20 atoms, 72 k-points, further k-points of its own for the field's response): 26 s on 16 vCPUs (AMD EPYC).", "Our DFT code, RPA@r²SCAN dielectric matrix at one q-point with its ground state (20 atoms, 4 k-points, 864 empty bands, 150 eV screening cutoff): 18 s on 16 vCPUs (AMD EPYC).", "Our DFT code, DD-RSH-CAM single point (20 atoms, 54 k-points): 56 s on 16 vCPUs (AMD EPYC).", "Our DFT code, r²SCAN single point (20 atoms, 54 k-points): 9 s on 4 vCPUs (AMD EPYC).", "Our DFT code, HSE06 single point (20 atoms, 54 k-points): 46 s on 16 vCPUs (AMD EPYC).", "Our DFT code, r²SCAN single point with band energies (20 atoms, 96 k-points, bands at 4 k-points): 15 s on 4 vCPUs (AMD EPYC).", "Our DFT code, r²SCAN DFPT Γ-point phonons, permittivity and Born charges with their ground state (20 atoms, 72 k-points, further k-points of its own for the field's response): 61 s on 16 vCPUs (AMD EPYC).", "pydefect, finite-size charge corrections, 15 runs: 2 s each on 4 vCPUs, summing to 30 s.", "Its runs, timed or not, include those on the perfect crystal, and the semilocal search for the defect's structures."]}}